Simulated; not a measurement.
{"formula": "Rb3Cd2SnF9", "space_group": "P-3m1", "property": "refractive index and optical absorption", "method": {"name": "r²SCAN by independent particles, moved to HSE06's gap, without excitons, local fields, phonons or spin–orbit coupling", "program": "dft", "known_error": "In our tests on 54 crystals with direct gaps over 1.2 eV, it missed the refractive index measured below the gap by 3% on average, while Abbe numbers were about a quarter too high, and absorption near the edge was often only half the measured."}, "notes": ["The onsets share the error of HSE06's gap. In our tests on 31 oxides and halides of Zn, Cd, Ga, In, Ge, Sn or Sb, HSE06's gap was nearly always narrower than the measured one, by 0.55 eV on average.", "The remaining notes are on the crystal's structure and ground state.", "The gap of a halide in r²SCAN is typically 25 to 35% too narrow, by our tests."], "structure": {"cell": {"a": 6.351, "c": 7.838}, "sites": [["Rb", "1a", 0, 0, 0], ["Rb", "2d", "1/3", "2/3", 0.3233], ["Cd", "2d", "1/3", "2/3", 0.8406], ["Sn", "1b", 0, 0, 0.5], ["F", "3e", 0.5, 0, 0], ["F", "6i", 0.1699, 0.8301, 0.6766]], "relaxed_in": "r²SCAN", "starting_structure": "a calculated one from the Alexandria database"}, "values": {"refractive_index_at_long_wavelengths": 1.62, "electronic_permittivity": 2.61, "refractive_index_at_589_nm": 1.65, "refractive_index_at_589_nm_by_polarisation": {"across c": 1.65, "along c": 1.66}, "birefringence_at_long_wavelengths": 0.004, "birefringence_at_589_nm": 0.004, "abbe_number": 21, "onset_of_direct_absorption_at_1_per_μm_eV": 4.26, "onset_above_band_gap_eV": 0.92, "onset_of_direct_absorption_at_10_per_μm_eV": 4.3, "direct_absorption_at_589_nm_per_μm": 0, "efficiency_of_an_ideal_solar_cell_0.5_μm_thick_by_direct_absorption_percent": 0.0}, "ground_state": {"method": "r²SCAN", "program": "dft", "energy_above_hull_meV_per_atom": 55, "magnetic_order": "none"}, "notes_on_the_results": {"notes": ["Every transition is moved up by 0.82 eV, which makes the least direct gap 4.26 eV, as in HSE06. The band gap in HSE06 is 3.34 eV, and without phonons nothing is absorbed between the two.", "The transition across r²SCAN's least direct gap, at A, is allowed: its Kane energy 2|p|²/m is 2.39 eV, as a mean over polarisations (0.00 across c and 7.2 along c).", "The polarisations' onsets lie close together: their spread, from where one reaches 1 per μm to where all do, is 0.02 eV.", "Up to 11 eV, the mean ε₂, smoothed by 0.1 eV, has peaks of 4.1 at 4.5 eV, 1.3 at 6.1 eV and 1.8 at 8.0 eV."]}, "run_times": {"this_property": ["HSE06 single point with band energies (15 atoms, 36 k-points, bands at 3 k-points): 13 s on 16 vCPUs (AMD EPYC).", "r²SCAN single point with independent-particle optics (15 atoms, 72 k-points, 127 bands, k·p interpolation between the k-points): 65 s on 4 vCPUs (Intel Xeon).", "r²SCAN single point with independent-particle optics (15 atoms, 72 k-points, 1 k-point for the optics, 27 empty bands): 16 s on 4 vCPUs (Intel Xeon).", "Together these used 8.9 vCPU-minutes."]}}